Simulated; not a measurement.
{"material": "amorphous La₀.₆Si₀.₄O₁.₄₆N₀.₁₆ on 4H-SiC", "family": "amorphous insulators on GaN and silicon carbide", "design": {"channel": "4H-SiC", "host": "La", "guest": "Si", "share": 0.4, "nitrogen": 0.1}, "what": "one periodic stack of amorphous La₀.₆Si₀.₄O₁.₄₆N₀.₁₆ and 4H-SiC(0001), with two interfaces", "formula": "La21C120H24N7O61Si134", "method": "Quenched from the melt with the learned potential PET-MAD, and partly relaxed in r²SCAN with the channel's inner planes held. The barriers use this stack's line-up, HSE06 edges for the channel, and dielectric-dependent PBE0 edges for the vibrating glass. The channel is two mirrored halves, whose backs are capped with hydrogen and face each other across a gap.", "check_against_measurements": {"summary": "Barriers for holes were compared with 18 photoemission values from three groups, mostly of simple oxides on GaN. A change of insulator within one group's values was 0.63 eV off, against 1.03 eV for predicting no change, but among the metal oxides alone it was hardly better than predicting no change. Barriers for electrons failed the same check (1.6 eV off, no better than no change), and oxynitrides, the interface's own dipole and the other properties are unchecked.", "properties": {"barrier for holes": {"bar": "missed, with an error in a change of 0.63 eV, where 0.5 was allowed and predicting no change gives 1.03", "least_change_taken_as_resolved": "0.65 eV"}}, "failed": {"barrier for electrons": "an error in a change of 1.63 eV, against a bar of 0.50 and 1.60 for predicting no change"}}, "known_limit": "Against 12 measured cases on GaN and SiC, ten of this method's conduction edges were within about 0.8 eV, as often high as low. MgO's was about 3 eV too low, and that of an oxide of Al and Ti 1.5 eV too high. So a change in the barrier for electrons between insulators was no better than predicting none.", "caveats": ["By our own rule, a cell is partly crystallised if its cations' strongest Bragg peak is over half a perfect crystal's. Glassy ones have 0.15 to 0.4 of it, and some lie between.", "The hybrid's gaps of these glasses can miss those of real films by about 2 eV either way. Silica's is 9.9 eV against a measured 8.9 (Afanas'ev and Stesmans, 2000), and MgO's barriers on GaN are 2.3 eV for holes and 0.1 for electrons, against a measured 1.2 and 2.8 (Supardan and colleagues, 2019)."], "quench_ps": 13.8, "partly_crystallised": false, "strongest_bragg_peak_of_the_cations": 0.355, "barriers_ev": {"electrons": 0.956, "holes": 1.275}, "r2scan_gap_at_one_k_point_ev": 2.5, "largest_force_left_ev_angstrom": 0.086, "structure_from_learned_potential": {"lattice_angstrom": [[9.228, 5.328, 0.0], [-9.228, 5.328, 0.0], [0.0, 0.0, 44.998]], "sites_fractional": [["Si", 0.9993, 0.4936, 0.6085], ["Si", 0.1575, 0.827, 0.6109], ["Si", 0.0005, 0.005, 0.6111], ["Si", 0.1716, 0.3338, 0.6094], ["Si", 0.3288, 0.6659, 0.6105], ["Si", 0.338, 0.1697, 0.6136], ["Si", 0.5033, 0.505, 0.6105], ["Si", 0.6647, 0.8329, 0.605], ["Si", 0.4984, 0.0006, 0.6076], ["Si", 0.6705, 0.3393, 0.6112], ["Si", 0.8308, 0.6729, 0.6085], ["Si", 0.8289, 0.164, 0.6041], ["C", 0.1641, 0.6644, 0.5958], ["C", 0.3295, 0.9977, 0.5974], ["C", 0.1702, 0.1674, 0.5965], ["C", 0.3348, 0.5029, 0.5961], ["C", 0.4957, 0.8322, 0.5948], ["C", 0.5024, 0.3364, 0.5971], ["C", 0.6646, 0.6673, 0.5939], ["C", 0.8332, 0.9991, 0.5936], ["C", 0.6635, 0.1697, 0.5943], ["C", 0.8354, 0.504, 0.596], ["C", 0.9987, 0.8374, 0.5956], ["C", 0.0009, 0.3292, 0.5945], ["Si", 0.1663, 0.6666, 0.5534], ["Si", 0.3321, 0.9998, 0.5541], ["Si", 0.1678, 0.1666, 0.554], ["Si", 0.3337, 0.5004, 0.5536], ["Si", 0.4982, 0.8325, 0.5526], ["Si", 0.5001, 0.3336, 0.5543], ["Si", 0.6661, 0.6661, 0.5524], ["Si", 0.8343, 0.9997, 0.5521], ["Si", 0.6653, 0.1677, 0.5524], ["Si", 0.8335, 0.5008, 0.5535], ["Si", 0.0002, 0.8345, 0.5535], ["Si", 0.0008, 0.3329, 0.5525], ["C", 0.1667, 0.5, 0.5392], ["C", 0.3333, 0.8333, 0.5392], ["C", 0.1667, 1.0, 0.5392], ["C", 0.3333, 0.3333, 0.5392], ["C", 0.5, 0.6667, 0.5392], ["C", 0.5, 0.1667, 0.5392], ["C", 0.6667, 0.5, 0.5392], ["C", 0.8333, 0.8333, 0.5392], ["C", 0.6667, 1.0, 0.5392], ["C", 0.8333, 0.3333, 0.5392], ["C", 0.0, 0.6667, 0.5392], ["C", 0.0, 0.1667, 0.5392], ["Si", 0.1667, 0.5, 0.4971], ["Si", 0.3333, 0.8333, 0.4971], ["Si", 0.1667, 1.0, 0.4971], ["Si", 0.3333, 0.3333, 0.4971], ["Si", 0.5, 0.6667, 0.4971], ["Si", 0.5, 0.1667, 0.4971], ["Si", 0.6667, 0.5, 0.4971], ["Si", 0.8333, 0.8333, 0.4971], ["Si", 0.6667, 1.0, 0.4971], ["Si", 0.8333, 0.3333, 0.4971], ["Si", 0.0, 0.6667, 0.4971], ["Si", 0.0, 0.1667, 0.4971], ["C", 0.1667, 0.6667, 0.4831], ["C", 0.3333, 0.0, 0.4831], ["C", 0.1667, 0.1667, 0.4831], ["C", 0.3333, 0.5, 0.4831], ["C", 0.5, 0.8333, 0.4831], ["C", 0.5, 0.3333, 0.4831], ["C", 0.6667, 0.6667, 0.4831], ["C", 0.8333, 0.0, 0.4831], ["C", 0.6667, 0.1667, 0.4831], ["C", 0.8333, 0.5, 0.4831], ["C", 0.0, 0.8333, 0.4831], ["C", 0.0, 0.3333, 0.4831], ["Si", 0.1667, 0.6667, 0.4411], ["Si", 0.3333, 0.0, 0.4411], ["Si", 0.1667, 0.1667, 0.4411], ["Si", 0.3333, 0.5, 0.4411], ["Si", 0.5, 0.8333, 0.4411], ["Si", 0.5, 0.3333, 0.4411], ["Si", 0.6667, 0.6667, 0.4411], ["Si", 0.8333, 0.0, 0.4411], ["Si", 0.6667, 0.1667, 0.4411], ["Si", 0.8333, 0.5, 0.4411], ["Si", 0.0, 0.8333, 0.4411], ["Si", 0.0, 0.3333, 0.4411], ["C", 1.0, 0.5, 0.4273], ["C", 0.1667, 0.8333, 0.4273], ["C", 0.0, 0.0, 0.4273], ["C", 0.1667, 0.3333, 0.4273], ["C", 0.3333, 0.6667, 0.4273], ["C", 0.3333, 0.1667, 0.4273], ["C", 0.5, 0.5, 0.4273], ["C", 0.6667, 0.8333, 0.4273], ["C", 0.5, 1.0, 0.4273], ["C", 0.6667, 0.3333, 0.4273], ["C", 0.8333, 0.6667, 0.4273], ["C", 0.8333, 0.1667, 0.4273], ["Si", 1.0, 0.5, 0.3852], ["Si", 0.1667, 0.8333, 0.3852], ["Si", 0.0, 0.0, 0.3852], ["Si", 0.1667, 0.3333, 0.3852], ["Si", 0.3333, 0.6667, 0.3852], ["Si", 0.3333, 0.1667, 0.3852], ["Si", 0.5, 0.5, 0.3852], ["Si", 0.6667, 0.8333, 0.3852], ["Si", 0.5, 1.0, 0.3852], ["Si", 0.6667, 0.3333, 0.3852], ["Si", 0.8333, 0.6667, 0.3852], ["Si", 0.8333, 0.1667, 0.3852], ["C", 0.1667, 0.6667, 0.3712], ["C", 0.3333, 0.0, 0.3712], ["C", 0.1667, 0.1667, 0.3712], ["C", 0.3333, 0.5, 0.3712], ["C", 0.5, 0.8333, 0.3712], ["C", 0.5, 0.3333, 0.3712], ["C", 0.6667, 0.6667, 0.3712], ["C", 0.8333, 0.0, 0.3712], ["C", 0.6667, 0.1667, 0.3712], ["C", 0.8333, 0.5, 0.3712], ["C", 0.0, 0.8333, 0.3712], ["C", 0.0, 0.3333, 0.3712], ["H", 0.1667, 0.6667, 0.3474], ["H", 0.3333, 0.0, 0.3474], ["H", 0.1667, 0.1667, 0.3474], ["H", 0.3333, 0.5, 0.3474], ["H", 0.5, 0.8333, 0.3474], ["H", 0.5, 0.3333, 0.3474], ["H", 0.6667, 0.6667, 0.3474], ["H", 0.8333, 0.0, 0.3474], ["H", 0.6667, 0.1667, 0.3474], ["H", 0.8333, 0.5, 0.3474], ["H", 0.0, 0.8333, 0.3474], ["H", 0.0, 0.3333, 0.3474], ["Si", 0.0042, 0.5051, 0.9979], ["Si", 0.1678, 0.8347, 0.0019], ["Si", 0.0008, 0.0086, 0.0032], ["Si", 0.1707, 0.3335, 0.001], ["Si", 0.3364, 0.6682, 0.9988], ["Si", 0.3293, 0.1673, 0.0005], ["Si", 0.4992, 0.4991, 0.9998], ["Si", 0.6642, 0.8312, 0.0007], ["Si", 0.5024, 0.0026, 0.0024], ["Si", 0.6663, 0.3352, 0.0002], ["Si", 0.8386, 0.6809, 0.9979], ["Si", 0.8337, 0.1684, 0.0015], ["C", 0.1685, 0.6676, 0.0136], ["C", 0.3347, 0.0022, 0.0139], ["C", 0.1686, 0.1696, 0.0165], ["C", 0.3344, 0.5024, 0.0142], ["C", 0.5003, 0.8348, 0.0141], ["C", 0.4994, 0.3321, 0.0136], ["C", 0.6684, 0.6672, 0.0137], ["C", 0.8299, 0.0003, 0.0147], ["C", 0.6686, 0.1706, 0.0152], ["C", 0.8356, 0.5067, 0.011], ["C", 0.0028, 0.8392, 0.0146], ["C", 0.0018, 0.3366, 0.0128], ["Si", 0.1668, 0.666, 0.0558], ["Si", 0.3334, 0.0005, 0.0563], ["Si", 0.1675, 0.1675, 0.0572], ["Si", 0.3335, 0.5006, 0.0559], ["Si", 0.4998, 0.833, 0.0562], ["Si", 0.4997, 0.333, 0.0559], ["Si", 0.6672, 0.6665, 0.0557], ["Si", 0.8322, 0.9999, 0.0566], ["Si", 0.667, 0.1675, 0.0567], ["Si", 0.8338, 0.5017, 0.055], ["Si", 0.0001, 0.8338, 0.0564], ["Si", 0.0005, 0.3345, 0.0556], ["C", 0.1667, 0.5, 0.0698], ["C", 0.3333, 0.8333, 0.0698], ["C", 0.1667, 1.0, 0.0698], ["C", 0.3333, 0.3333, 0.0698], ["C", 0.5, 0.6667, 0.0698], ["C", 0.5, 0.1667, 0.0698], ["C", 0.6667, 0.5, 0.0698], ["C", 0.8333, 0.8333, 0.0698], ["C", 0.6667, 1.0, 0.0698], ["C", 0.8333, 0.3333, 0.0698], ["C", 0.0, 0.6667, 0.0698], ["C", 0.0, 0.1667, 0.0698], ["Si", 0.1667, 0.5, 0.1119], ["Si", 0.3333, 0.8333, 0.1119], ["Si", 0.1667, 1.0, 0.1119], ["Si", 0.3333, 0.3333, 0.1119], ["Si", 0.5, 0.6667, 0.1119], ["Si", 0.5, 0.1667, 0.1119], ["Si", 0.6667, 0.5, 0.1119], ["Si", 0.8333, 0.8333, 0.1119], ["Si", 0.6667, 1.0, 0.1119], ["Si", 0.8333, 0.3333, 0.1119], ["Si", 0.0, 0.6667, 0.1119], ["Si", 0.0, 0.1667, 0.1119], ["C", 0.1667, 0.6667, 0.1259], ["C", 0.3333, 0.0, 0.1259], ["C", 0.1667, 0.1667, 0.1259], ["C", 0.3333, 0.5, 0.1259], ["C", 0.5, 0.8333, 0.1259], ["C", 0.5, 0.3333, 0.1259], ["C", 0.6667, 0.6667, 0.1259], ["C", 0.8333, 0.0, 0.1259], ["C", 0.6667, 0.1667, 0.1259], ["C", 0.8333, 0.5, 0.1259], ["C", 0.0, 0.8333, 0.1259], ["C", 0.0, 0.3333, 0.1259], ["Si", 0.1667, 0.6667, 0.1679], ["Si", 0.3333, 0.0, 0.1679], ["Si", 0.1667, 0.1667, 0.1679], ["Si", 0.3333, 0.5, 0.1679], ["Si", 0.5, 0.8333, 0.1679], ["Si", 0.5, 0.3333, 0.1679], ["Si", 0.6667, 0.6667, 0.1679], ["Si", 0.8333, 0.0, 0.1679], ["Si", 0.6667, 0.1667, 0.1679], ["Si", 0.8333, 0.5, 0.1679], ["Si", 0.0, 0.8333, 0.1679], ["Si", 0.0, 0.3333, 0.1679], ["C", 1.0, 0.5, 0.1817], ["C", 0.1667, 0.8333, 0.1817], ["C", 0.0, 0.0, 0.1817], ["C", 0.1667, 0.3333, 0.1817], ["C", 0.3333, 0.6667, 0.1817], ["C", 0.3333, 0.1667, 0.1817], ["C", 0.5, 0.5, 0.1817], ["C", 0.6667, 0.8333, 0.1817], ["C", 0.5, 1.0, 0.1817], ["C", 0.6667, 0.3333, 0.1817], ["C", 0.8333, 0.6667, 0.1817], ["C", 0.8333, 0.1667, 0.1817], ["Si", 1.0, 0.5, 0.2238], ["Si", 0.1667, 0.8333, 0.2238], ["Si", 0.0, 0.0, 0.2238], ["Si", 0.1667, 0.3333, 0.2238], ["Si", 0.3333, 0.6667, 0.2238], ["Si", 0.3333, 0.1667, 0.2238], ["Si", 0.5, 0.5, 0.2238], ["Si", 0.6667, 0.8333, 0.2238], ["Si", 0.5, 1.0, 0.2238], ["Si", 0.6667, 0.3333, 0.2238], ["Si", 0.8333, 0.6667, 0.2238], ["Si", 0.8333, 0.1667, 0.2238], ["C", 0.1667, 0.6667, 0.2378], ["C", 0.3333, 0.0, 0.2378], ["C", 0.1667, 0.1667, 0.2378], ["C", 0.3333, 0.5, 0.2378], ["C", 0.5, 0.8333, 0.2378], ["C", 0.5, 0.3333, 0.2378], ["C", 0.6667, 0.6667, 0.2378], ["C", 0.8333, 0.0, 0.2378], ["C", 0.6667, 0.1667, 0.2378], ["C", 0.8333, 0.5, 0.2378], ["C", 0.0, 0.8333, 0.2378], ["C", 0.0, 0.3333, 0.2378], ["H", 0.1667, 0.6667, 0.2616], ["H", 0.3333, 0.0, 0.2616], ["H", 0.1667, 0.1667, 0.2616], ["H", 0.3333, 0.5, 0.2616], ["H", 0.5, 0.8333, 0.2616], ["H", 0.5, 0.3333, 0.2616], ["H", 0.6667, 0.6667, 0.2616], ["H", 0.8333, 0.0, 0.2616], ["H", 0.6667, 0.1667, 0.2616], ["H", 0.8333, 0.5, 0.2616], ["H", 0.0, 0.8333, 0.2616], ["H", 0.0, 0.3333, 0.2616], ["O", 0.7698, 0.5746, 0.8605], ["Si", 0.0743, 0.2144, 0.739], ["Si", 0.6671, 0.1642, 0.9514], ["O", 0.1069, 0.9738, 0.9272], ["La", 0.1575, 0.986, 0.6814], ["La", 0.02, 0.6386, 0.8486], ["N", 0.8644, 0.7345, 0.9597], ["La", 0.5427, 0.182, 0.6845], ["O", 0.1607, 0.8301, 0.9654], ["O", 0.4224, 0.3036, 0.8693], ["O", 0.7428, 0.1316, 0.8133], ["La", 0.3651, 0.3797, 0.6829], ["O", 0.8103, 0.9042, 0.9169], ["O", 0.6643, 0.1434, 0.9168], ["O", 0.1533, 0.2187, 0.9163], ["O", 0.803, 0.1398, 0.6411], ["O", 0.0383, 0.7503, 0.7995], ["O", 0.8125, 0.1666, 0.9646], ["O", 0.1404, 0.0291, 0.7997], ["N", 0.3515, 0.1738, 0.6516], ["Si", 0.0594, 0.5092, 0.7305], ["O", 0.4938, 0.489, 0.9646], ["O", 0.8339, 0.4132, 0.8121], ["Si", 0.3862, 0.4191, 0.8523], ["O", 0.6406, 0.3789, 0.7611], ["O", 0.1804, 0.3411, 0.6462], ["O", 0.322, 0.6686, 0.6474], ["Si", 0.1516, 0.1418, 0.948], ["O", 0.6901, 0.3465, 0.6477], ["La", 0.3525, 0.4968, 0.9274], ["O", 0.137, 0.5577, 0.6962], ["O", 0.3459, 0.6735, 0.963], ["La", 0.4658, 0.9935, 0.8464], ["N", 0.191, 0.8843, 0.8475], ["O", 0.6625, 0.3079, 0.9632], ["O", 0.8959, 0.4234, 0.9076], ["O", 0.9233, 0.7965, 0.7024], ["N", 0.0086, 0.3309, 0.7353], ["La", 0.2735, 0.4907, 0.7848], ["Si", 0.7374, 0.5089, 0.7368], ["Si", 0.0976, 0.3734, 0.8385], ["O", 0.6647, 0.2423, 0.8567], ["O", 0.9551, 0.0688, 0.7564], ["Si", 0.3091, 0.6844, 0.6832], ["O", 0.1749, 0.5445, 0.8324], ["O", 0.6619, 0.8488, 0.6424], ["O", 0.0042, 0.0406, 0.9677], ["O", 0.1288, 0.8034, 0.6468], ["O", 0.5209, 0.0205, 0.9654], ["O", 0.7441, 0.789, 0.8191], ["La", 0.9169, 0.586, 0.6736], ["O", 0.7028, 0.005, 0.6904], ["O", 0.5243, 0.866, 0.88], ["Si", 0.0336, 0.8144, 0.9424], ["O", 0.9938, 0.0167, 0.6473], ["O", 0.5645, 0.1063, 0.74], ["La", 0.3879, 0.8649, 0.9198], ["O", 0.5251, 0.0002, 0.6452], ["Si", 0.7908, 0.2761, 0.8332], ["La", 0.6944, 0.7315, 0.6847], ["O", 0.299, 0.1557, 0.9642], ["La", 0.6792, 0.7669, 0.8712], ["Si", 0.6686, 0.9936, 0.6561], ["La", 0.6577, 0.391, 0.8952], ["La", 0.3742, 0.8691, 0.7459], ["O", 0.3918, 0.2184, 0.7121], ["La", 0.915, 0.0277, 0.8124], ["O", 0.659, 0.8174, 0.9644], ["N", 0.4364, 0.457, 0.8163], ["La", 0.8945, 0.1496, 0.9028], ["O", 0.1997, 0.3297, 0.8578], ["O", 0.0692, 0.2975, 0.8063], ["O", 0.1861, 0.6154, 0.7536], ["O", 0.996, 0.465, 0.6442], ["O", 0.8139, 0.6827, 0.6446], ["N", 0.3547, 0.96, 0.795], ["O", 0.2339, 0.2982, 0.7551], ["Si", 0.187, 0.9069, 0.8097], ["O", 0.1872, 0.5829, 0.9122], ["Si", 0.0322, 0.5481, 0.9252], ["La", 0.6912, 0.5558, 0.8071], ["O", 0.0116, 0.5143, 0.9613], ["La", 0.9858, 0.2652, 0.6753], ["Si", 0.7404, 0.768, 0.9398], ["O", 0.7488, 0.6475, 0.7548], ["La", 0.7744, 0.25, 0.7627], ["O", 0.176, 0.3116, 0.9652], ["O", 0.4428, 0.5556, 0.8748], ["O", 0.3307, 0.8381, 0.6941], ["O", 0.9269, 0.0335, 0.8638], ["O", 0.3787, 0.0331, 0.8934], ["O", 0.9371, 0.3117, 0.8543], ["La", 0.9851, 0.8485, 0.7532], ["O", 0.5169, 0.5278, 0.6467], ["O", 0.4196, 0.6414, 0.6998], ["N", 0.8991, 0.5104, 0.7314], ["O", 0.215, 0.9534, 0.7372], ["La", 0.196, 0.0758, 0.877], ["O", 0.0315, 0.7026, 0.9172], ["La", 0.3753, 0.1792, 0.763], ["O", 0.6619, 0.4938, 0.7043], ["O", 0.6395, 0.6323, 0.9182], ["O", 0.1037, 0.1753, 0.7053]]}, "structure_after_r2scan": {"lattice_angstrom": [[9.228, 5.328, 0.0], [-9.228, 5.328, 0.0], [0.0, 0.0, 44.998]], "sites_fractional": [["Si", 0.9998, 0.4921, 0.6083], ["Si", 0.158, 0.8254, 0.6104], ["Si", 0.0009, 0.0035, 0.6106], ["Si", 0.1719, 0.3325, 0.609], ["Si", 0.3295, 0.6648, 0.6101], ["Si", 0.3382, 0.1681, 0.6133], ["Si", 0.5031, 0.5033, 0.6103], ["Si", 0.6653, 0.8321, 0.605], ["Si", 0.4989, 0.9989, 0.6073], ["Si", 0.6706, 0.3367, 0.6109], ["Si", 0.831, 0.6708, 0.6082], ["Si", 0.8287, 0.1624, 0.6039], ["C", 0.1647, 0.6631, 0.5954], ["C", 0.33, 0.9963, 0.5972], ["C", 0.1706, 0.1664, 0.5961], ["C", 0.335, 0.5019, 0.5958], ["C", 0.4963, 0.8309, 0.5945], ["C", 0.5026, 0.3351, 0.5968], ["C", 0.6649, 0.6665, 0.5939], ["C", 0.8333, 0.9979, 0.5933], ["C", 0.6636, 0.168, 0.5939], ["C", 0.8355, 0.5022, 0.5958], ["C", 0.9989, 0.8356, 0.5953], ["C", 0.0009, 0.3277, 0.5943], ["Si", 0.1663, 0.6662, 0.5534], ["Si", 0.3322, 0.9995, 0.5541], ["Si", 0.168, 0.1664, 0.554], ["Si", 0.3337, 0.5002, 0.5536], ["Si", 0.4982, 0.8322, 0.5526], ["Si", 0.5002, 0.3334, 0.5543], ["Si", 0.6661, 0.6661, 0.5525], ["Si", 0.8343, 0.9993, 0.5521], ["Si", 0.6653, 0.1675, 0.5524], ["Si", 0.8336, 0.5006, 0.5535], ["Si", 0.0002, 0.8342, 0.5535], ["Si", 0.0008, 0.3324, 0.5525], ["C", 0.1667, 0.5, 0.5392], ["C", 0.3333, 0.8333, 0.5392], ["C", 0.1667, 1.0, 0.5392], ["C", 0.3333, 0.3333, 0.5392], ["C", 0.5, 0.6667, 0.5392], ["C", 0.5, 0.1667, 0.5392], ["C", 0.6667, 0.5, 0.5392], ["C", 0.8333, 0.8333, 0.5392], ["C", 0.6667, 1.0, 0.5392], ["C", 0.8333, 0.3333, 0.5392], ["C", 0.0, 0.6667, 0.5392], ["C", 0.0, 0.1667, 0.5392], ["Si", 0.1667, 0.5, 0.4971], ["Si", 0.3333, 0.8333, 0.4971], ["Si", 0.1667, 1.0, 0.4971], ["Si", 0.3333, 0.3333, 0.4971], ["Si", 0.5, 0.6667, 0.4971], ["Si", 0.5, 0.1667, 0.4971], ["Si", 0.6667, 0.5, 0.4971], ["Si", 0.8333, 0.8333, 0.4971], ["Si", 0.6667, 1.0, 0.4971], ["Si", 0.8333, 0.3333, 0.4971], ["Si", 0.0, 0.6667, 0.4971], ["Si", 0.0, 0.1667, 0.4971], ["C", 0.1667, 0.6667, 0.4831], ["C", 0.3333, 0.0, 0.4831], ["C", 0.1667, 0.1667, 0.4831], ["C", 0.3333, 0.5, 0.4831], ["C", 0.5, 0.8333, 0.4831], ["C", 0.5, 0.3333, 0.4831], ["C", 0.6667, 0.6667, 0.4831], ["C", 0.8333, 0.0, 0.4831], ["C", 0.6667, 0.1667, 0.4831], ["C", 0.8333, 0.5, 0.4831], ["C", 0.0, 0.8333, 0.4831], ["C", 0.0, 0.3333, 0.4831], ["Si", 0.1667, 0.6667, 0.4411], ["Si", 0.3333, 0.0, 0.4411], ["Si", 0.1667, 0.1667, 0.4411], ["Si", 0.3333, 0.5, 0.4411], ["Si", 0.5, 0.8333, 0.4411], ["Si", 0.5, 0.3333, 0.4411], ["Si", 0.6667, 0.6667, 0.4411], ["Si", 0.8333, 0.0, 0.4411], ["Si", 0.6667, 0.1667, 0.4411], ["Si", 0.8333, 0.5, 0.4411], ["Si", 0.0, 0.8333, 0.4411], ["Si", 0.0, 0.3333, 0.4411], ["C", 1.0, 0.5, 0.4273], ["C", 0.1667, 0.8333, 0.4273], ["C", 0.0, 0.0, 0.4273], ["C", 0.1667, 0.3333, 0.4273], ["C", 0.3333, 0.6667, 0.4273], ["C", 0.3333, 0.1667, 0.4273], ["C", 0.5, 0.5, 0.4273], ["C", 0.6667, 0.8333, 0.4273], ["C", 0.5, 1.0, 0.4273], ["C", 0.6667, 0.3333, 0.4273], ["C", 0.8333, 0.6667, 0.4273], ["C", 0.8333, 0.1667, 0.4273], ["Si", 1.0, 0.5, 0.3852], ["Si", 0.1667, 0.8333, 0.3852], ["Si", 0.0, 0.0, 0.3852], ["Si", 0.1667, 0.3333, 0.3852], ["Si", 0.3333, 0.6667, 0.3852], ["Si", 0.3333, 0.1667, 0.3852], ["Si", 0.5, 0.5, 0.3852], ["Si", 0.6667, 0.8333, 0.3852], ["Si", 0.5, 1.0, 0.3852], ["Si", 0.6667, 0.3333, 0.3852], ["Si", 0.8333, 0.6667, 0.3852], ["Si", 0.8333, 0.1667, 0.3852], ["C", 0.1667, 0.6667, 0.3712], ["C", 0.3333, 0.0, 0.3712], ["C", 0.1667, 0.1667, 0.3712], ["C", 0.3333, 0.5, 0.3712], ["C", 0.5, 0.8333, 0.3712], ["C", 0.5, 0.3333, 0.3712], ["C", 0.6667, 0.6667, 0.3712], ["C", 0.8333, 0.0, 0.3712], ["C", 0.6667, 0.1667, 0.3712], ["C", 0.8333, 0.5, 0.3712], ["C", 0.0, 0.8333, 0.3712], ["C", 0.0, 0.3333, 0.3712], ["H", 0.1667, 0.6667, 0.3474], ["H", 0.3333, 0.0, 0.3474], ["H", 0.1667, 0.1667, 0.3474], ["H", 0.3333, 0.5, 0.3474], ["H", 0.5, 0.8333, 0.3474], ["H", 0.5, 0.3333, 0.3474], ["H", 0.6667, 0.6667, 0.3474], ["H", 0.8333, 0.0, 0.3474], ["H", 0.6667, 0.1667, 0.3474], ["H", 0.8333, 0.5, 0.3474], ["H", 0.0, 0.8333, 0.3474], ["H", 0.0, 0.3333, 0.3474], ["Si", 0.0031, 0.5026, 0.9974], ["Si", 0.1666, 0.8323, 0.0017], ["Si", 0.9992, 0.0068, 0.0028], ["Si", 0.1695, 0.3316, 0.0005], ["Si", 0.3352, 0.6654, 0.9984], ["Si", 0.3279, 0.165, 0.0001], ["Si", 0.4978, 0.4966, 0.9994], ["Si", 0.6634, 0.8304, 0.0006], ["Si", 0.5009, 0.0007, 0.0024], ["Si", 0.6651, 0.3329, 0.9996], ["Si", 0.837, 0.6784, 0.9977], ["Si", 0.8326, 0.1664, 0.001], ["C", 0.1674, 0.6653, 0.0134], ["C", 0.3333, 0.0004, 0.0138], ["C", 0.1674, 0.1679, 0.0162], ["C", 0.3334, 0.5001, 0.014], ["C", 0.4992, 0.8331, 0.014], ["C", 0.4986, 0.3302, 0.0133], ["C", 0.6668, 0.6656, 0.0134], ["C", 0.8288, 0.9988, 0.0146], ["C", 0.6678, 0.169, 0.0151], ["C", 0.8346, 0.5045, 0.0107], ["C", 0.0018, 0.8377, 0.0144], ["C", 0.0009, 0.3347, 0.0124], ["Si", 0.1667, 0.6655, 0.0555], ["Si", 0.3331, 0.0003, 0.0561], ["Si", 0.1674, 0.1672, 0.0569], ["Si", 0.3332, 0.5001, 0.0557], ["Si", 0.4996, 0.8326, 0.056], ["Si", 0.4994, 0.3325, 0.0556], ["Si", 0.6669, 0.6661, 0.0555], ["Si", 0.832, 0.9996, 0.0564], ["Si", 0.6669, 0.1672, 0.0565], ["Si", 0.8336, 0.5013, 0.0547], ["Si", 0.9999, 0.8337, 0.0562], ["Si", 0.0004, 0.3341, 0.0554], ["C", 0.1667, 0.5, 0.0698], ["C", 0.3333, 0.8333, 0.0698], ["C", 0.1667, 1.0, 0.0698], ["C", 0.3333, 0.3333, 0.0698], ["C", 0.5, 0.6667, 0.0698], ["C", 0.5, 0.1667, 0.0698], ["C", 0.6667, 0.5, 0.0698], ["C", 0.8333, 0.8333, 0.0698], ["C", 0.6667, 1.0, 0.0698], ["C", 0.8333, 0.3333, 0.0698], ["C", 0.0, 0.6667, 0.0698], ["C", 0.0, 0.1667, 0.0698], ["Si", 0.1667, 0.5, 0.1119], ["Si", 0.3333, 0.8333, 0.1119], ["Si", 0.1667, 1.0, 0.1119], ["Si", 0.3333, 0.3333, 0.1119], ["Si", 0.5, 0.6667, 0.1119], ["Si", 0.5, 0.1667, 0.1119], ["Si", 0.6667, 0.5, 0.1119], ["Si", 0.8333, 0.8333, 0.1119], ["Si", 0.6667, 1.0, 0.1119], ["Si", 0.8333, 0.3333, 0.1119], ["Si", 0.0, 0.6667, 0.1119], ["Si", 0.0, 0.1667, 0.1119], ["C", 0.1667, 0.6667, 0.1259], ["C", 0.3333, 0.0, 0.1259], ["C", 0.1667, 0.1667, 0.1259], ["C", 0.3333, 0.5, 0.1259], ["C", 0.5, 0.8333, 0.1259], ["C", 0.5, 0.3333, 0.1259], ["C", 0.6667, 0.6667, 0.1259], ["C", 0.8333, 0.0, 0.1259], ["C", 0.6667, 0.1667, 0.1259], ["C", 0.8333, 0.5, 0.1259], ["C", 0.0, 0.8333, 0.1259], ["C", 0.0, 0.3333, 0.1259], ["Si", 0.1667, 0.6667, 0.1679], ["Si", 0.3333, 0.0, 0.1679], ["Si", 0.1667, 0.1667, 0.1679], ["Si", 0.3333, 0.5, 0.1679], ["Si", 0.5, 0.8333, 0.1679], ["Si", 0.5, 0.3333, 0.1679], ["Si", 0.6667, 0.6667, 0.1679], ["Si", 0.8333, 0.0, 0.1679], ["Si", 0.6667, 0.1667, 0.1679], ["Si", 0.8333, 0.5, 0.1679], ["Si", 0.0, 0.8333, 0.1679], ["Si", 0.0, 0.3333, 0.1679], ["C", 1.0, 0.5, 0.1817], ["C", 0.1667, 0.8333, 0.1817], ["C", 0.0, 0.0, 0.1817], ["C", 0.1667, 0.3333, 0.1817], ["C", 0.3333, 0.6667, 0.1817], ["C", 0.3333, 0.1667, 0.1817], ["C", 0.5, 0.5, 0.1817], ["C", 0.6667, 0.8333, 0.1817], ["C", 0.5, 1.0, 0.1817], ["C", 0.6667, 0.3333, 0.1817], ["C", 0.8333, 0.6667, 0.1817], ["C", 0.8333, 0.1667, 0.1817], ["Si", 1.0, 0.5, 0.2238], ["Si", 0.1667, 0.8333, 0.2238], ["Si", 0.0, 0.0, 0.2238], ["Si", 0.1667, 0.3333, 0.2238], ["Si", 0.3333, 0.6667, 0.2238], ["Si", 0.3333, 0.1667, 0.2238], ["Si", 0.5, 0.5, 0.2238], ["Si", 0.6667, 0.8333, 0.2238], ["Si", 0.5, 1.0, 0.2238], ["Si", 0.6667, 0.3333, 0.2238], ["Si", 0.8333, 0.6667, 0.2238], ["Si", 0.8333, 0.1667, 0.2238], ["C", 0.1667, 0.6667, 0.2378], ["C", 0.3333, 0.0, 0.2378], ["C", 0.1667, 0.1667, 0.2378], ["C", 0.3333, 0.5, 0.2378], ["C", 0.5, 0.8333, 0.2378], ["C", 0.5, 0.3333, 0.2378], ["C", 0.6667, 0.6667, 0.2378], ["C", 0.8333, 0.0, 0.2378], ["C", 0.6667, 0.1667, 0.2378], ["C", 0.8333, 0.5, 0.2378], ["C", 0.0, 0.8333, 0.2378], ["C", 0.0, 0.3333, 0.2378], ["H", 0.1667, 0.6667, 0.2616], ["H", 0.3333, 0.0, 0.2616], ["H", 0.1667, 0.1667, 0.2616], ["H", 0.3333, 0.5, 0.2616], ["H", 0.5, 0.8333, 0.2616], ["H", 0.5, 0.3333, 0.2616], ["H", 0.6667, 0.6667, 0.2616], ["H", 0.8333, 0.0, 0.2616], ["H", 0.6667, 0.1667, 0.2616], ["H", 0.8333, 0.5, 0.2616], ["H", 0.0, 0.8333, 0.2616], ["H", 0.0, 0.3333, 0.2616], ["O", 0.7852, 0.5682, 0.8593], ["Si", 0.0728, 0.2073, 0.7382], ["Si", 0.6636, 0.1605, 0.9512], ["O", 0.1, 0.9664, 0.9278], ["La", 0.1593, 0.9818, 0.6811], ["La", 0.0321, 0.6228, 0.8484], ["N", 0.8618, 0.7316, 0.9592], ["La", 0.5466, 0.1788, 0.6849], ["O", 0.1589, 0.8239, 0.9653], ["O", 0.4144, 0.2304, 0.8577], ["O", 0.7536, 0.1259, 0.8119], ["La", 0.3634, 0.3718, 0.6825], ["O", 0.809, 0.9011, 0.9161], ["O", 0.6568, 0.133, 0.9166], ["O", 0.1515, 0.2122, 0.9156], ["O", 0.8022, 0.1369, 0.6406], ["O", 0.0386, 0.7353, 0.797], ["O", 0.8102, 0.1644, 0.964], ["O", 0.1339, 0.0133, 0.7972], ["N", 0.3511, 0.171, 0.6513], ["Si", 0.0629, 0.5012, 0.7297], ["O", 0.491, 0.4827, 0.9641], ["O", 0.847, 0.4067, 0.8126], ["Si", 0.3961, 0.369, 0.8474], ["O", 0.648, 0.3715, 0.7602], ["O", 0.1817, 0.3389, 0.6457], ["O", 0.3245, 0.6686, 0.6469], ["Si", 0.1482, 0.1376, 0.9478], ["O", 0.6891, 0.3397, 0.6473], ["La", 0.3525, 0.4854, 0.927], ["O", 0.1421, 0.5537, 0.6954], ["O", 0.3449, 0.6657, 0.9625], ["La", 0.4595, 0.9991, 0.8476], ["N", 0.18, 0.8693, 0.8459], ["O", 0.66, 0.3047, 0.9626], ["O", 0.8969, 0.4166, 0.9065], ["O", 0.9248, 0.7923, 0.7014], ["N", 0.0053, 0.3206, 0.7322], ["La", 0.292, 0.487, 0.7842], ["Si", 0.7421, 0.5014, 0.7359], ["Si", 0.1152, 0.3601, 0.8373], ["O", 0.6858, 0.2329, 0.8579], ["O", 0.9516, 0.0637, 0.7559], ["Si", 0.3139, 0.6802, 0.6828], ["O", 0.1973, 0.5326, 0.8327], ["O", 0.6627, 0.8485, 0.6425], ["O", 0.0002, 0.0404, 0.9674], ["O", 0.1294, 0.8013, 0.6463], ["O", 0.5184, 0.0176, 0.9653], ["O", 0.7446, 0.7772, 0.8176], ["La", 0.9217, 0.584, 0.6735], ["O", 0.7054, 0.0115, 0.6903], ["O", 0.5208, 0.8469, 0.8775], ["Si", 0.0317, 0.8067, 0.9425], ["O", 0.9956, 0.0152, 0.6466], ["O", 0.5663, 0.0977, 0.7399], ["La", 0.3992, 0.8519, 0.9208], ["O", 0.5258, 0.9985, 0.6447], ["Si", 0.8059, 0.2671, 0.8331], ["La", 0.6923, 0.7215, 0.6836], ["O", 0.2962, 0.1516, 0.9637], ["La", 0.6799, 0.7566, 0.8699], ["Si", 0.6684, 0.9925, 0.6563], ["La", 0.6586, 0.3899, 0.8922], ["La", 0.3735, 0.862, 0.7463], ["O", 0.3933, 0.2119, 0.7122], ["La", 0.9175, 0.0189, 0.8117], ["O", 0.6586, 0.8195, 0.9642], ["N", 0.4463, 0.4269, 0.8121], ["La", 0.8856, 0.1423, 0.9018], ["O", 0.2144, 0.3054, 0.8548], ["O", 0.0803, 0.2892, 0.8046], ["O", 0.1921, 0.601, 0.7528], ["O", 0.9963, 0.4627, 0.6439], ["O", 0.8138, 0.6769, 0.6443], ["N", 0.3538, 0.9546, 0.795], ["O", 0.2344, 0.293, 0.7534], ["Si", 0.1815, 0.893, 0.8083], ["O", 0.1861, 0.5734, 0.9113], ["Si", 0.0316, 0.5408, 0.9248], ["La", 0.7077, 0.5489, 0.8057], ["O", 0.0102, 0.5083, 0.9607], ["La", 0.9853, 0.2574, 0.6747], ["Si", 0.7393, 0.7685, 0.9398], ["O", 0.7477, 0.6393, 0.7534], ["La", 0.7801, 0.24, 0.7619], ["O", 0.1757, 0.3095, 0.9644], ["O", 0.4773, 0.4868, 0.8743], ["O", 0.3384, 0.8344, 0.6941], ["O", 0.9195, 0.0172, 0.8631], ["O", 0.3569, 0.9949, 0.8945], ["O", 0.9555, 0.3021, 0.8532], ["La", 0.9844, 0.8427, 0.7521], ["O", 0.5156, 0.5243, 0.6464], ["O", 0.4254, 0.6361, 0.6985], ["N", 0.9053, 0.5077, 0.7301], ["O", 0.2141, 0.9439, 0.7362], ["La", 0.1772, 0.0468, 0.8775], ["O", 0.03, 0.6953, 0.9172], ["La", 0.3779, 0.1736, 0.7638], ["O", 0.6665, 0.485, 0.7033], ["O", 0.6314, 0.6347, 0.9184], ["O", 0.1016, 0.1645, 0.7047]]}, "definitions": "The barrier for holes is the channel's valence edge less the insulator's, and that for electrons is the insulator's conduction edge less the channel's. By our own rule, the glass's valence edge passes over one filled level for every 20 anions, which in oxides usually puts it 0.2 to 0.7 eV under the highest, and with nitrogen can put it further. Its conduction edge passes over up to as many empty levels that are spread over fewer than ten atoms.", "run_times": ["r²SCAN and HSE06 on the channel's crystal (8 atoms): 8 s on 16 vCPUs (Intel Xeon).", "melt, quench and vibrations of the glass with PET-MAD, 6 runs (105 atoms): 1,453 to 2,570 s each on 4 vCPUs (AMD EPYC, Intel Xeon).", "r²SCAN relaxation of the glass in the DFT code, 6 runs (105 atoms): 165 to 677 s each on 16 vCPUs (AMD EPYC).", "levels of the glass in the DFT code, once with HSE06 and twice with dielectric-dependent PBE0, 6 runs (105 atoms): 251 to 598 s each on 16 vCPUs (AMD EPYC, Intel Xeon).", "melt and quench of the insulator on the channel with PET-MAD, 10 runs (271 atoms): 1,059 to 2,061 s each on 16 vCPUs (AMD EPYC).", "r²SCAN relaxation of the stack in the DFT code, 10 runs (367 atoms): 208 to 428 s each on 16 vCPUs (AMD EPYC, Intel Xeon)."]}